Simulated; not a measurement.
{"formula": "Ge(PO4)F", "space_group": "Pnma", "property": "refractive index and optical absorption", "method": {"name": "r²SCAN by independent particles, moved to HSE06's gap, without excitons, local fields, phonons or spin–orbit coupling", "program": "dft", "known_error": "In our tests on 54 crystals with direct gaps over 1.2 eV, it missed the refractive index measured below the gap by 3% on average, while Abbe numbers were about a quarter too high, and absorption near the edge was often only half the measured."}, "notes": ["The remaining notes are on the crystal's structure and ground state.", "The gap in r²SCAN is typically 20 to 30% too narrow, by our tests."], "values": {"refractive_index_at_long_wavelengths": 1.64, "electronic_permittivity": 2.69, "refractive_index_at_589_nm": 1.65, "refractive_index_at_589_nm_by_polarisation": {"along a": 1.63, "along b": 1.67, "along c": 1.66}, "birefringence_at_long_wavelengths": 0.038, "birefringence_at_589_nm": 0.042, "abbe_number": 76, "onset_of_direct_absorption_at_1_per_μm_eV": 6.46, "onset_above_band_gap_eV": 0.99, "onset_of_direct_absorption_at_10_per_μm_eV": 7.34, "direct_absorption_at_589_nm_per_μm": 0, "efficiency_of_an_ideal_solar_cell_0.5_μm_thick_by_direct_absorption_percent": 0.0}, "structure": {"cell": {"a": 7.194, "b": 6.029, "c": 7.07}, "sites": [["Ge", "4c", 0.127, 0.25, 0.2471], ["P", "4c", 0.3718, 0.25, 0.6191], ["O", "4c", 0.0514, 0.25, 0.9986], ["O", "4c", 0.1985, 0.25, 0.4945], ["O", "8d", 0.13, 0.5514, 0.2538], ["F", "4c", 0.3785, 0.25, 0.1622]], "relaxed_in": "r²SCAN", "starting_structure": "a guess, made by putting other elements into another crystal's structure, and relaxing or resizing it with learned potentials"}, "ground_state": {"method": "r²SCAN", "program": "dft", "energy_above_hull_meV_per_atom": 0, "magnetic_order": "none"}, "notes_on_the_results": {"notes": ["Every transition is moved up by 1.24 eV, which makes the least direct gap 5.47 eV, as in HSE06. That is also its band gap.", "The transition across r²SCAN's least direct gap, at Γ, is forbidden or nearly so: its Kane energy 2|p|²/m is under 0.01 eV. The first transition at that point whose mean Kane energy is 1 eV or more lies 1.64 eV higher.", "Direct absorption that is under 1 per μm, but can still matter in a thick piece, begins at the least direct gap of 5.47 eV.", "Some polarisation reaches 1 per μm at 6.12 eV, and at 6.85 eV all of them do, a spread of 0.73 eV. By axis, it is first reached at 6.85 eV along a, 6.12 eV along b and 6.81 eV along c.", "Up to 12 eV, the mean ε₂, smoothed, has a peak of 1.2 at 8.2 eV.", "The onsets share the error of HSE06's gap. In our tests on crystals other than halides to which it gave 4 to 6 eV, HSE06 missed 14 measured band gaps by 0.4 eV on average, nearly always too narrow, and 28 edges of absorption by as much, either way."]}, "run_times": {"this_property": ["HSE06 single point with band energies (28 atoms, 3×3×3 k-mesh, bands at 7 k-points): 30 s on 16 vCPUs (AMD EPYC).", "r²SCAN single point with independent-particle optics, 2 runs (28 atoms, 54 k-points): 26 s (1 k-point for the optics, 45 empty bands) and 10 min (72 empty bands) on 4 vCPUs (AMD EPYC).", "Together these used 51 vCPU-minutes."]}}